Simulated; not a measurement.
{"formula": "Rb2Cu2HfSe4", "space_group": "C2/m", "property": "band gap", "method": {"name": "HSE06, without phonons or spin–orbit coupling, but for the values that name the coupling", "program": "dft", "known_error": "In our tests on nine compounds of Cu with an early transition metal, HSE06 was usually too wide, by 0.3 eV on average, and in two such oxides of Ag it was within 0.25."}, "notes": ["The change that spin–orbit coupling makes to the gap is from HSE06 made self-consistent with it."], "values": {"band_gap_eV": 0.64, "gap_type": "direct", "valence_top_at": "Γ", "conduction_bottom_at": "Γ", "least_direct_gap_eV": 0.64, "band_gap_with_spin_orbit_eV": 0.63, "least_direct_gap_with_spin_orbit_eV": 0.63}, "structure": {"cell": {"a": 14.503, "b": 3.939, "c": 7.964, "beta": 108.54}, "sites": [["Rb", "4i", 0.1356, 0, 0.5626], ["Cu", "4i", 0.3161, 0, 0.0136], ["Hf", "2a", 0, 0, 0], ["Se", "4i", 0.1923, 0, 0.1745], ["Se", "4i", 0.4814, 0, 0.2209]], "relaxed_in": "r²SCAN+rVV10", "starting_structure": "a calculated one from the Alexandria database"}, "ground_state": {"method": "r²SCAN+rVV10", "program": "dft", "energy_above_hull_meV_per_atom": 0, "band_gap_eV": 0.07, "band_gap_with_spin_orbit_eV": 0.07, "magnetic_order": "none"}, "notes_on_the_results": {"notes": ["The coupling changes the ground state's gap by at most a third, and on average narrows its direct gaps by under a third of the least one, so the bands are taken not to be inverted by it."]}, "run_times": {"this_property": ["HSE06 single point with band energies, 6 runs (9 atoms): from 22 s (36 k-points, bands at 5 k-points) to 53 s (80 k-points, bands at 5 k-points) on 16 vCPUs (Intel Xeon), summing to 3.6 min.", "HSE06 single point, 3 runs (9 atoms): from 15 s (36 k-points) to 37 s (80 k-points) on 16 vCPUs (Intel Xeon), summing to 77 s.", "HSE06+SOC single point (9 atoms, 48 k-points): 3.6 min on 16 vCPUs (Intel Xeon).", "HSE06+SOC single point with band energies (9 atoms, 48 k-points, bands at 5 k-points): 3.5 min on 32 vCPUs (Intel Xeon).", "Together these used 4.1 vCPU-hours."]}}